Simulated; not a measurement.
{"formula": "ScBO3", "space_group": "R-3c", "property": "point defect", "of": {"defect": "Ge on B's site"}, "method": {"name": "HSE06 supercell at one k-point, with the atoms held where r²SCAN left them after a search in PBEsol, and corrected for its size", "program": "VASP 6.6.1, with our DFT code for the band gap and the permittivities, and pydefect 0.10.1 for the correction", "known_error": "Twenty donors' levels were 0.13 eV from measured ones on average, but the eight deeper than 0.1 eV were 0.3 off and the worst 1.2."}, "notes": ["Charges from +1 to −3 were calculated, in a supercell of 80 atoms whose images lie 9.5 Å apart. There, at one mean-value k-point, away from Γ, VASP relaxed 13 defect structures with PBEsol, and then, with r²SCAN, the best at each charge that the defect held. A relaxation stops, often at its first step in the second functional, once it is predicted to gain under 4 meV more in the first or 8 meV in the second, and that gain is counted. One that runs out of steps may have up to 50 meV left. The size correction (after Kumagai and Oba) uses a static permittivity of 12.6 to 13.4 by axis.", "Only the nearest neighbours are listed, so longer bonds may be left out.", "The remaining notes are on the crystal's structure and ground state.", "The gap in r²SCAN is typically 20 to 30% too narrow, by our tests."], "caution": "Some of these results are doubtful; see the notes after them.", "structure": {"cell": {"a": 4.763, "c": 15.302}, "sites": [["Sc", "6b", 0, 0, 0], ["B", "6a", 0, 0, 0.25], ["O", "18e", 0.2893, 0, 0.25]], "relaxed_in": "r²SCAN", "starting_structure": "a measured one from the Crystallography Open Database"}, "values": {"host_band_gap_eV": 6.3, "stable_charges": [1, -1], "transition_levels": [{"charges": "+1/-1", "above_valence_band_eV": 4.48, "below_conduction_band_eV": 1.82}]}, "ground_state": {"method": "r²SCAN", "program": "our DFT code", "energy_above_hull_meV_per_atom": 0, "magnetic_order": "none"}, "notes_on_the_results": {"notes": ["VASP then ran HSE06 on five of the defect's structures and on the perfect cell, with the atoms held. Those are the states that were stable in r²SCAN or might become so, and the hybrid hasn't tested any other charge. The valence-band top is the perfect cell's highest level, moved by r²SCAN's step from its k-point to the true top, and the gap of 6.3 eV is HSE06's by our DFT code.", "As the Fermi level rises through the gap, the defect's charge goes from +1 to −1. (+1/−1) lies 4.48 eV above the valence-band top and 1.82 eV below the conduction-band bottom. It takes more than one electron at once (negative U), and there the charge 0 lies 0.21 eV higher.", "Counting from the valence-band top, the study from r²SCAN's energies, in the same gap, has (+1/−1) at 4.40 eV; (−1/−2) at 6.02 eV. Not all of that study's levels are settled.", "At a charge of +1, it has 6 O at 1.79 to 2.11 Å, where B had 3 O at 1.38 Å, and lies 0.9 Å off the site. At a charge of −1, it has 3 O at 1.85 Å, where B had 3 O at 1.38 Å, and lies 0.8 Å off the site.", "HSE06 often makes so wide a gap too narrow, by a few tenths of an eV or, in the widest, by over 2 eV, so levels may lie further from one edge or both than is given, and one just inside the true gap may be missed."]}, "run_times": {"this_property": ["Our DFT code, r²SCAN single point (10 atoms, 108 k-points): 5 s on 4 vCPUs (AMD EPYC).", "Our DFT code, HSE06 single point with band energies (10 atoms, 4×4×4 k-mesh, bands at 1 k-point): 11 s on 16 vCPUs (AMD EPYC).", "Our DFT code, r²SCAN single point with band energies (10 atoms, 196 k-points, bands at 4 k-points): 7 s on 4 vCPUs (AMD EPYC).", "Our DFT code, r²SCAN DFPT Γ-point phonons, permittivity and Born charges with their ground state (10 atoms, 108 k-points, further k-points of its own for the field's response): 11 s on 16 vCPUs (AMD EPYC).", "pydefect, finite-size charge corrections, 18 runs: 2 to 4 s each on 4 vCPUs, summing to 56 s.", "Its runs, timed or not, include those on the perfect crystal, and the semilocal search for the defect's structures."]}}